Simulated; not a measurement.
{"title": "Co-reactant's ligand exchange, on α-cristobalite SiO₂(101) with 4.9 single silanols per nm²: first SiH(NMe₂)₃ binds at O–H and loses NMe₂ as HNMe₂; and in this step H₂O replaces the grafted group's NMe₂ with OH, releasing HNMe₂, helped by one H₂O from the gas, which passes the proton on", "sort": "co-reactant's ligand exchange", "process": "Steps of this sort occur in a co-reactant's half-cycle of atomic layer deposition. These molecules and this surface are one of many combinations that were calculated for comparison, and need not be a working process.", "equation": "O–SiH(NMe₂)₂* + H₂O + H₂O → O–SiH(NMe₂)(OH)* + HNMe₂ + H₂O", "notation": "A star marks what is bound to the surface. The atoms before a grafted atom count the surface's hydrogens that its ligands have taken, and it may be bonded to more. NMe₂ is dimethylamido. Energies from the gas include the helping molecule's own adsorption.", "surface": "α-cristobalite SiO₂(101) with 4.9 single silanols per nm², carrying the product of O–H* + SiH(NMe₂)₃ → O–SiH(NMe₂)₂* + HNMe₂. Its Si atom is bonded to one O of the face's own", "molecules": ["SiH(NMe₂)₃, tris(dimethylamino)silane (3DMAS)", "H₂O, water", "HNMe₂, dimethylamine"], "series": [{"series": "on α-cristobalite SiO₂(101) with 4.9 single silanols per nm²: first SiHL₃ binds at O–H and loses L as HL; and in this step H₂O replaces the grafted group's L with OH, releasing HL, helped by one H₂O from the gas, which passes the proton on", "what_changes": "the ligand L", "here": "NMe₂"}, {"series": "on α-cristobalite SiO₂(101) with 4.9 single silanols per nm²: first a precursor of Si binds at O–H and loses NMe₂ as HNMe₂; and in this step H₂O replaces the grafted group's NMe₂ with OH, releasing HNMe₂, helped by one H₂O from the gas, which passes the proton on", "what_changes": "the rest of the precursor", "here": "SiH(NMe₂)₃"}, {"series": "on α-cristobalite SiO₂(101) with 4.9 single silanols per nm²: first SiH(NMe₂)₃ binds at O–H and loses NMe₂ as HNMe₂; and in this step H₂O replaces the grafted group's NMe₂ with OH, releasing HNMe₂, with or without a helper, whose own adsorption counts in energies from the gas", "what_changes": "the helping molecule", "here": "one H₂O from the gas, which passes the proton on"}], "method": {"slab": "The slab was cut from the bulk crystal, with two sheets of tetrahedra. Its lowest layers are held at the bulk's places, and their cut bonds are capped with H. Its top was annealed with the learned potential PET-MAD-S 1.6, and r²SCAN+rVV10 then chose among several forms. The cell has r²SCAN+rVV10's own lattice constants. For this record DFT relaxed all but the 40 held atoms of the slab's 131 (Si₃₃C₄H₂₈N₂O₆₄), in a periodic cell of 12.86 by 12.86 Å at 99° (1.63 nm²) that is 27.5 Å high.", "dft": "Plane-wave PAW DFT in our DFT code, with a cutoff of 540 eV (around which the plane waves fade out), the Γ point alone, Gaussian smearing of 0.01 eV and a dipole correction. Each gas is one molecule in a box, at the same cutoff. Structures were converged on r²SCAN+rVV10's own forces, to 0.03 eV/Å unless a doubt says otherwise, by our optimiser, in which a learned potential only chooses the next point. Each energy is then a single point with a search for lower electronic states, magnetic ones included. The values in HSE06-D3(BJ), rev-vdW-DF2, RPBE and ωB97M-V are such single points on r²SCAN+rVV10's structures, and not those methods' own minima or saddles. RPBE has no dispersion term, so can put a state that dispersion binds, as it does a large adsorbed molecule, far too high.", "search": "Paths were searched with the potential PET-MAD (PET-MAD-S 1.6, learned from r²SCAN without spin), with D3(BJ) added. From 2 choices of reacting atoms it relaxed 224 poses with the bonds half made, tried to climb from 32 of them to saddles, and drove the bonds from 20 other starts, and found 50 paths, repeats included. A second learned potential made 175 further searches for saddles and relaxed 200 poses of the adsorbed gas. The path that is given began as the second potential's proposal. 9 of the lowest paths were then tried in DFT. The record gives one that runs downhill from the gas if there is one, and otherwise the lowest, preferring those without side reactions. Each saddle has a negative curvature in DFT, and was followed down on both sides. A lower path, or another reaction altogether, may exist. Any barrier between the gas and the path's start wasn't searched for in DFT.", "clusters": "A value “on a cluster” is the slab's in ωB97M-V, plus the named method's less ωB97M-V's on C2H14N2O3Si, which is cut from each structure around the reacting atoms, with H on its 3 cut bonds. A gas is its own cluster. Those runs are our DFT code's, all-electron and scalar-relativistic, with the functionals in x2c-TZVPPall with added diffuse functions, and with no counterpoise correction. CCSD(T) is on restricted Hartree–Fock orbitals, with a frozen core and frozen natural orbitals, in x2c-TZVPPall, and MP2 adds the step to x2c-QZVPPall with diffuse functions, without extrapolating. Whatever the cluster leaves out, such as most of a molecule's binding by dispersion, stays the hybrid's. As a test of the cut, the change from r²SCAN+rVV10 to ωB97M-V in the barrier differs by 0.05 eV between cluster and slab, or 5% of that value.", "zero_point_terms": "They are harmonic, from the vibrations of 19 atoms at and around the reacting bonds, with all the others held. Each is for r²SCAN+rVV10's own states, and needn't suit a method whose value is between others.", "warnings": "The optimiser's points go through the program's interface for dynamics, which can warn of a trajectory's energy whenever the search jumps to an unrelated structure. A real change of electronic state at a given structure shows against its single point, and is then listed as a doubt."}, "known_errors": ["This sort of step missed our check against measurements. Against 4 measured apparent activation energies, of silanes with silica's OH and of water with Al–CH₃, with zero-point terms added, r²SCAN+rVV10 was off by 0.27 eV on average (31% of their mean size), and too low in 2. On the same structures the error was 0.26 eV (30%) in HSE06-D3(BJ), 0.28 eV (33%) in rev-vdW-DF2, 0.48 eV (56%) in RPBE. Of 5 differences over 0.3 eV between those cases, r²SCAN+rVV10 had the right sign in 3, and was off by 0.45 eV (55%) on average. One reference was measured in supercritical CO₂, and one is our slope through two measured rates. No barrier of a metal precursor, or on a nitride, was checked. As a rough test of energies, one molecule's ligand exchanges in r²SCAN+rVV10 released this share of a whole cycle's measured heat, which includes the film's condensation: 72% for Al₂O₃.", "In 97 random steps of this kind, searched with one potential, a second search with twice the tries found a path more than 0.1 eV lower, or one with no barrier, in 16, where barriers averaged 0.9 eV. Three slower ones hadn't ended, and neither search can find a mechanism that wasn't among its routes.", "On our structures, mostly of non-metals, VASP's single points repeated 133 of r²SCAN+rVV10's barriers to 0.008 eV on average (1% of their mean size), and 159 reaction energies to 0.012 eV (1%). A finer k-mesh moved such values by under 0.01 eV on average (under 1%), and by 0.17 eV at most.", "Energies are electronic ones, extrapolated to no smearing, with no zero-point, thermal or entropy terms and no spin–orbit coupling. They hold for this slab and coverage, and the slab's size wasn't varied for this case."], "reacting_bonds": {"site_and_mechanism": "at the grafted Si, with H₂O passing the proton on", "bonds_to_form": ["H133–O135", "H136–N124", "Si112–O132"], "bonds_to_break": ["O135–H136", "O132–H133"], "bonds_free_to_break_or_stay": ["Si112–N124"]}, "outcome": "One saddle was found on the path. The path's largest rise is from the adsorbed complex to the products apart.", "values": [{"quantity": "barrier", "definition": "The energy of the saddle less that of the adsorbed complex. The path itself starts 0.32 eV above the latter, and no barrier between those two was calculated.", "eV": {"r²SCAN+rVV10": 0.94, "CCSD(T) on a cluster": 1.06, "HSE06-D3(BJ)": 1.06, "rev-vdW-DF2": 0.96, "RPBE": 1.25, "ωB97M-V": 1.02}, "agreement": "The slab's 4 methods with dispersion span 0.12 eV, or 13% of r²SCAN+rVV10's value.", "zero_point_term_to_add_eV": {"r²SCAN+rVV10": 0.07}}, {"quantity": "saddle's energy from the gas", "definition": "The energy of the saddle less that of the reactants apart. It's negative where the saddle lies below the gas's level.", "eV": {"r²SCAN+rVV10": -0.43, "CCSD(T) on a cluster": -0.18, "HSE06-D3(BJ)": -0.24, "rev-vdW-DF2": -0.31, "RPBE": 0.62, "ωB97M-V": -0.23}, "agreement": "The slab's 4 methods with dispersion agree on the sign, and span 0.20 eV, or 47% of r²SCAN+rVV10's value. RPBE, without dispersion, has the opposite sign to r²SCAN+rVV10.", "zero_point_term_to_add_eV": {"r²SCAN+rVV10": 0.28}}, {"quantity": "reverse barrier", "definition": "The energy of the saddle less that of the path's end.", "eV": {"r²SCAN+rVV10": 0.75, "CCSD(T) on a cluster": 0.89, "HSE06-D3(BJ)": 0.85, "rev-vdW-DF2": 0.7, "RPBE": 1.17, "ωB97M-V": 0.85}, "agreement": "The slab's 4 methods with dispersion span 0.15 eV, or 20% of r²SCAN+rVV10's value.", "zero_point_term_to_add_eV": {"r²SCAN+rVV10": 0.04}}, {"quantity": "largest rise", "definition": "Each method's own largest rise from one state to a later one, between the reactants and the products, among the states that it calculated. In r²SCAN+rVV10 it's from the adsorbed complex to the products apart.", "eV": {"r²SCAN+rVV10": 1.2, "CCSD(T) on a cluster": 1.11, "HSE06-D3(BJ)": 1.2, "rev-vdW-DF2": 1.2, "RPBE": 1.25, "ωB97M-V": 1.13}, "agreement": "The slab's 4 methods with dispersion span 0.07 eV, or 6% of r²SCAN+rVV10's value.", "zero_point_term_to_add_eV": {"r²SCAN+rVV10": -0.13}}, {"quantity": "adsorption energy", "definition": "The energy of the adsorbed complex less that of the reactants apart. It's negative where the gas binds, before it reacts. Only places near the reacting sites were searched.", "eV": {"r²SCAN+rVV10": -1.37, "CCSD(T) on a cluster": -1.24, "HSE06-D3(BJ)": -1.31, "rev-vdW-DF2": -1.27, "RPBE": -0.64, "ωB97M-V": -1.25}, "agreement": "The slab's 4 methods with dispersion agree on the sign, and span 0.12 eV, or 9% of r²SCAN+rVV10's value. RPBE, without dispersion, has the same sign as r²SCAN+rVV10.", "zero_point_term_to_add_eV": {"r²SCAN+rVV10": 0.21}}, {"quantity": "reaction energy", "definition": "The energy of the products apart less that of the reactants apart. It's negative where the step releases energy. The surface after was relaxed from this path's end, and may not be in its lowest form.", "eV": {"r²SCAN+rVV10": -0.17, "CCSD(T) on a cluster": -0.13, "HSE06-D3(BJ)": -0.11, "rev-vdW-DF2": -0.08, "RPBE": -0.34, "ωB97M-V": -0.12}, "agreement": "The slab's 4 methods with dispersion agree on the sign, and span 0.09 eV, or 53% of r²SCAN+rVV10's value. RPBE, without dispersion, has the same sign as r²SCAN+rVV10.", "zero_point_term_to_add_eV": {"r²SCAN+rVV10": 0.08}}, {"quantity": "reaction energy to the lowest product found", "definition": "The same equation's energy, to the lowest product of a separate search over sites and conformers, which a learned potential proposed and DFT relaxed. No path to that product was calculated. This case's series take this value. Its route or site, before it relaxed: at the grafted Si, with H₂O passing the proton on. In it Si112 is bonded to H113, O104, O132 and N124; O132 is bonded to H134 and Si112.", "eV": {"r²SCAN+rVV10": -0.52, "HSE06-D3(BJ)": -0.47, "rev-vdW-DF2": -0.42, "RPBE": -0.77, "ωB97M-V": -0.51}, "agreement": "The slab's 4 methods with dispersion agree on the sign, and span 0.10 eV, or 19% of r²SCAN+rVV10's value. RPBE, without dispersion, has the same sign as r²SCAN+rVV10."}, {"quantity": "reaction energy before anything leaves", "definition": "The energy of the path's end less that of the reactants apart.", "eV": {"r²SCAN+rVV10": -1.18, "CCSD(T) on a cluster": -1.07, "HSE06-D3(BJ)": -1.09, "rev-vdW-DF2": -1.01, "RPBE": -0.56, "ωB97M-V": -1.08}, "agreement": "The slab's 4 methods with dispersion agree on the sign, and span 0.17 eV, or 14% of r²SCAN+rVV10's value. RPBE, without dispersion, has the same sign as r²SCAN+rVV10.", "zero_point_term_to_add_eV": {"r²SCAN+rVV10": 0.25}}, {"quantity": "desorption energy of what leaves", "definition": "The energy of the products apart less that of the path's end. It includes the surface's relaxation afterwards, and no barrier to it was searched for.", "eV": {"r²SCAN+rVV10": 1.01, "CCSD(T) on a cluster": 0.95, "HSE06-D3(BJ)": 0.98, "rev-vdW-DF2": 0.93, "RPBE": 0.21, "ωB97M-V": 0.96}, "agreement": "The slab's 4 methods with dispersion agree on the sign, and span 0.08 eV, or 8% of r²SCAN+rVV10's value. RPBE, without dispersion, has the same sign as r²SCAN+rVV10.", "zero_point_term_to_add_eV": {"r²SCAN+rVV10": -0.17}}], "rate_constants": {"about": "log₁₀ of rates in s⁻¹ over one saddle at one site, by harmonic transition-state theory. Each takes its method's energies, and r²SCAN+rVV10's quantum vibrations of the atoms that the zero-point terms cover, with those under 50 cm⁻¹ raised to that. The spread is that of the methods with dispersion. It isn't the whole error, since tunnelling, other paths, anharmonic motion and the other atoms' entropy are left out. None is given where a barrier is too low for the theory, or from a molecule that the method binds by under 3kT. They haven't been checked against measurements, and aren't rates of growth or etching.", "tables": [{"of": "From the adsorbed complex over the saddle. The molecule can desorb instead, so this doesn't rank gases by how readily they react. The products lie above this saddle, so the whole step can be far slower.", "rates": [{"celsius": 100, "log10_per_second": {"r²SCAN+rVV10": -2.4, "CCSD(T) on a cluster": -4.0, "HSE06-D3(BJ)": -4.1, "rev-vdW-DF2": -2.8, "RPBE": -6.7, "ωB97M-V": -3.5}, "spread_in_decades": 1.7}, {"celsius": 200, "log10_per_second": {"r²SCAN+rVV10": 0.3, "CCSD(T) on a cluster": -1.0, "HSE06-D3(BJ)": -1.0, "rev-vdW-DF2": 0.1, "RPBE": -3.0, "ωB97M-V": -0.5}, "spread_in_decades": 1.3}, {"celsius": 300, "log10_per_second": {"r²SCAN+rVV10": 2.1, "CCSD(T) on a cluster": 1.0, "HSE06-D3(BJ)": 1.0, "rev-vdW-DF2": 1.9, "RPBE": -0.7, "ωB97M-V": 1.4}, "spread_in_decades": 1.1}, {"celsius": 400, "log10_per_second": {"r²SCAN+rVV10": 3.3, "CCSD(T) on a cluster": 2.4, "HSE06-D3(BJ)": 2.4, "rev-vdW-DF2": 3.1, "RPBE": 1.0, "ωB97M-V": 2.7}, "spread_in_decades": 0.9}]}, {"of": "Backwards from the path's end over the saddle. The molecule can desorb instead, so this doesn't rank gases by how readily they react.", "rates": [{"celsius": 100, "log10_per_second": {"r²SCAN+rVV10": 0.1, "CCSD(T) on a cluster": -1.8, "HSE06-D3(BJ)": -1.2, "rev-vdW-DF2": 0.8, "RPBE": null, "ωB97M-V": -1.2}, "spread_in_decades": 2.6}, {"celsius": 200, "log10_per_second": {"r²SCAN+rVV10": 2.2, "CCSD(T) on a cluster": 0.7, "HSE06-D3(BJ)": 1.2, "rev-vdW-DF2": 2.8, "RPBE": null, "ωB97M-V": 1.2}, "spread_in_decades": 2.1}, {"celsius": 300, "log10_per_second": {"r²SCAN+rVV10": 3.6, "CCSD(T) on a cluster": 2.4, "HSE06-D3(BJ)": 2.8, "rev-vdW-DF2": 4.1, "RPBE": null, "ωB97M-V": 2.7}, "spread_in_decades": 1.7}, {"celsius": 400, "log10_per_second": {"r²SCAN+rVV10": 4.6, "CCSD(T) on a cluster": 3.5, "HSE06-D3(BJ)": 3.8, "rev-vdW-DF2": 5.0, "RPBE": null, "ωB97M-V": 3.8}, "spread_in_decades": 1.5}]}]}, "states": {"about": "All of these are r²SCAN+rVV10's, unless a key names another method. An atom's number is its place in the cell, and a bonded neighbour is any atom within about 1.3 times the sum of the covalent radii, which at a saddle can be a mere contact. Energies count from the surface before the step, with any arriving gas far away. An imaginary wavenumber is from DFT's curvature along a direction that the optimiser's model gave, so its size is a lower limit. Stiff vibrations are the harmonic ones above 1300 cm⁻¹, of the atoms around the reacting bonds alone. A slab's gap and edges are those of the whole thin slab at its k-points, surface states and underside included, so they aren't the material's own. Where a molecule has no bound empty level, its LUMO is a state of its box. The dipole is the whole cell's, and is positive where its positive end is on top.", "in_order": [{"state": "the surface before the step", "is": "a minimum", "lengths_Å": {"Si112–N124": 1.69}, "bonded_neighbours_Å": {"Si112": "H113 1.48, O104 1.63, N124 1.69, N115 1.76", "N124": "C123 1.45, C125 1.45, Si112 1.69"}, "bader_charges_e": {"Si112": 3.15, "N124": -1.57}, "gap_eV": {"r²SCAN+rVV10": 4.43, "HSE06-D3(BJ)": 5.27}, "band_edges_from_the_vacuum_eV": {"r²SCAN+rVV10": {"highest_filled": -5.44, "lowest_empty": -1.01}, "HSE06-D3(BJ)": {"highest_filled": -6.13, "lowest_empty": -0.86}}, "dipole_e_Å": 0.44}, {"state": "the first arriving gas", "is": "a molecule of H₂O", "lengths_Å": {"O132–H133": 0.96}, "stiff_vibrations_per_cm": [1642, 3811, 3913], "bonded_neighbours_Å": {"O132": "H133 0.96, H134 0.96", "H133": "O132 0.96"}, "bader_charges_e": {"O132": -1.13, "H133": 0.57}, "homo_lumo_gap_eV": {"r²SCAN+rVV10": 7.22, "HSE06-D3(BJ)": 7.97}}, {"state": "the second arriving gas", "is": "a molecule of H₂O", "lengths_Å": {"O135–H136": 0.96}, "stiff_vibrations_per_cm": [1642, 3811, 3913], "bonded_neighbours_Å": {"O135": "H136 0.96, H137 0.96", "H136": "O135 0.96"}, "bader_charges_e": {"O135": -1.13, "H136": 0.57}, "homo_lumo_gap_eV": {"r²SCAN+rVV10": 7.22, "HSE06-D3(BJ)": 7.97}}, {"state": "the adsorbed complex", "is": "a minimum off the path, the lowest that was found with the gas whole, which may lie at another site", "energy_eV": -1.37, "lengths_Å": {"H133–O135": 2.9, "O135–H136": 1.0, "O132–H133": 0.97, "O135–H102": 1.67, "O135–H111": 1.86}, "bonded_neighbours_Å": {"H102": "O99 0.99", "H111": "O107 0.97", "O132": "H134 0.97, H133 0.97", "H133": "O132 0.97", "O135": "H137 0.96, H136 1.00", "H136": "O135 1.00"}, "bader_charges_e": {"H102": 0.66, "H111": 0.65, "O132": -1.21, "H133": 0.62, "O135": -1.23, "H136": 0.65, "sum over the atoms from the gas": 0.03}, "gap_eV": {"r²SCAN+rVV10": 4.59, "HSE06-D3(BJ)": 5.35}, "dipole_e_Å": 0.62}, {"state": "the path's start", "is": "a minimum", "energy_eV": -1.05, "lengths_Å": {"H133–O135": 2.77, "H136–N124": 1.76, "Si112–O132": 4.12, "O135–H136": 1.0, "O132–H133": 0.97, "Si112–N124": 1.73}}, {"state": "the saddle", "is": "a saddle", "energy_eV": -0.43, "lengths_Å": {"H133–O135": 1.58, "H136–N124": 1.07, "Si112–O132": 2.31, "O135–H136": 1.58, "O132–H133": 1.01, "Si112–N124": 1.89}, "angles_deg": {"H136–O135–H133": 68, "O132–H133–O135": 163, "O135–H136–N124": 166, "Si112–N124–H136": 106, "H133–O132–Si112": 100, "N124–Si112–O132": 77}, "imaginary_wavenumber_per_cm": 68, "bonded_neighbours_Å": {"Si112": "H113 1.46, O104 1.64, N115 1.73, N124 1.89", "N124": "H136 1.07, C123 1.48, C125 1.49, Si112 1.89", "O132": "H134 0.97, H133 1.01", "H133": "O132 1.01", "O135": "H137 0.96", "H136": "N124 1.07"}, "bader_charges_e": {"Si112": 3.11, "N124": -1.37, "O132": -1.25, "H133": 0.63, "O135": -1.26, "H136": 0.52}, "gap_eV": {"r²SCAN+rVV10": 5.42, "HSE06-D3(BJ)": 6.05}, "dipole_e_Å": 0.97}, {"state": "the path's end", "is": "a minimum", "energy_eV": -1.18, "lengths_Å": {"H133–O135": 0.98, "H136–N124": 1.01, "Si112–O132": 1.65, "O135–H136": 2.54, "O132–H133": 1.75, "Si112–N124": 3.52}, "bonded_neighbours_Å": {"Si112": "H113 1.47, O104 1.62, O132 1.65, N115 1.72", "N124": "H136 1.01, C123 1.45, C125 1.46", "O132": "H134 0.98, Si112 1.65", "H133": "O135 0.98", "O135": "H137 0.96, H133 0.98", "H136": "N124 1.01"}, "bader_charges_e": {"Si112": 3.19, "N124": -1.03, "O132": -1.46, "H133": 0.64, "O135": -1.2, "H136": 0.34}, "gap_eV": {"r²SCAN+rVV10": 4.3, "HSE06-D3(BJ)": 5.08}, "dipole_e_Å": 0.59}, {"state": "the surface after the step", "is": "a minimum", "lengths_Å": {"Si112–O132": 1.63}, "stiff_vibrations_per_cm": [2335, 3829], "bonded_neighbours_Å": {"Si112": "H113 1.47, O104 1.63, O132 1.63, N115 1.73", "O132": "H134 0.96, Si112 1.63"}, "bader_charges_e": {"Si112": 3.19, "O132": -1.44}, "gap_eV": {"r²SCAN+rVV10": 5.09, "HSE06-D3(BJ)": 5.9}, "band_edges_from_the_vacuum_eV": {"r²SCAN+rVV10": {"highest_filled": -6.3, "lowest_empty": -1.21}, "HSE06-D3(BJ)": {"highest_filled": -7.02, "lowest_empty": -1.12}}, "dipole_e_Å": 0.29}, {"state": "the first leaving gas", "is": "a molecule of C₂H₇N", "lengths_Å": {"H136–N124": 1.01}, "bonded_neighbours_Å": {"N124": "H136 1.01, C125 1.45, C123 1.45", "H136": "N124 1.01"}, "bader_charges_e": {"N124": -1.03, "H136": 0.34}, "homo_lumo_gap_eV": {"r²SCAN+rVV10": 5.15, "HSE06-D3(BJ)": 5.6}}, {"state": "the second leaving gas", "is": "a molecule of H₂O", "lengths_Å": {"H133–O135": 0.96}, "stiff_vibrations_per_cm": [1642, 3810, 3914], "bonded_neighbours_Å": {"H133": "O135 0.96", "O135": "H137 0.96, H133 0.96"}, "bader_charges_e": {"H133": 0.57, "O135": -1.14}, "homo_lumo_gap_eV": {"r²SCAN+rVV10": 7.22, "HSE06-D3(BJ)": 7.97}}]}, "structures": {"about": "Positions in Å of the reacting groups and the atoms that hold them, with the vacuum along +z. The slab is periodic in its plane, so two bonded atoms may be printed a cell apart. The minima and saddles are r²SCAN+rVV10's.", "the path's start": "O104 5.00 11.54 14.20; Si112 4.26 11.12 15.57; H113 3.58 9.81 15.54; N115 3.02 12.28 15.87; C123 5.19 10.51 18.06; N124 5.55 10.99 16.72; C125 6.65 11.96 16.74; H126 4.39 9.78 17.99; H127 4.86 11.33 18.71; H128 6.05 10.03 18.53; H129 7.54 11.50 17.17; H130 6.88 12.28 15.73; H131 6.40 12.84 17.34; O132 4.59 7.12 16.54; H133 4.37 7.24 15.60; H134 4.39 6.21 16.75; O135 6.74 8.67 15.81; H136 6.36 9.54 16.11; H137 6.23 7.99 16.29", "the saddle": "O104 4.90 11.99 14.34; Si112 4.51 10.69 15.26; H113 4.37 9.64 14.26; N115 3.07 11.24 16.04; C123 5.89 11.04 17.67; N124 6.11 10.70 16.25; C125 7.22 11.51 15.68; H126 5.09 10.42 18.08; H127 5.60 12.09 17.75; H128 6.81 10.88 18.23; H129 8.12 11.33 16.28; H130 7.41 11.21 14.65; H131 6.96 12.57 15.70; O132 4.36 8.75 16.51; H133 5.29 8.38 16.35; H134 3.83 8.18 15.93; O135 6.78 8.18 15.85; H136 6.48 9.69 16.21; H137 7.20 7.57 16.46", "the path's end": "O104 4.96 11.65 14.23; Si112 4.15 10.56 15.11; H113 3.45 9.60 14.26; N115 2.91 11.38 15.97; C123 6.11 13.45 18.08; N124 6.39 12.49 17.03; C125 7.25 13.06 15.99; H126 5.52 12.98 18.87; H127 5.53 14.28 17.67; H128 7.02 13.88 18.53; H129 8.18 13.49 16.39; H130 7.50 12.29 15.26; H131 6.70 13.85 15.48; O132 5.16 9.62 16.02; H133 6.89 9.72 16.32; H134 5.20 8.77 15.55; O135 7.86 9.61 16.37; H136 6.87 11.69 17.43; H137 8.02 9.08 17.16"}, "run_times": ["search for the lowest product with the learned potential PET-MAD and D3(BJ), 2 runs (137 to 141 atoms): 876 to 1,031 s each on 16 vCPUs (AMD EPYC).", "first guesses at the step's saddles with the learned potential PET-MAD and D3(BJ), 2 runs (137 to 141 atoms): 520 to 872 s each on 16 vCPUs (AMD EPYC, Intel Xeon).", "relaxations with a learned potential, and not DFT, 3 runs (124 to 137 atoms): 43 to 79 s each on one shared H100.", "checks of the proposed structures with the learned potential PET-MAD and D3(BJ), 3 runs (137 to 141 atoms): 70 to 493 s each on 8 vCPUs (AMD EPYC).", "r²SCAN+rVV10 relaxation in our DFT code, with the learned potential PET-MAD choosing the steps, 17 runs (112 to 137 atoms): 32 to 336 s each on 16 vCPUs (AMD EPYC, AMD EPYC 9755, Intel Xeon, Intel Xeon 6975P-C).", "r²SCAN+rVV10 single point in our DFT code, with a search for lower electronic states, 20 runs (112 to 137 atoms): 43 to 244 s each on 16 vCPUs (AMD EPYC, Intel Xeon).", "r²SCAN+rVV10 relaxation of a molecule in our DFT code, with the learned potential PET-MAD choosing the steps, 5 runs (3 to 29 atoms): 12 to 43 s each on 8 vCPUs (AMD EPYC, Intel Xeon).", "r²SCAN+rVV10 single point of a molecule in our DFT code, with a search for lower electronic states, 5 runs (3 to 29 atoms): 15 to 45 s each on 8 vCPUs (AMD EPYC, Intel Xeon).", "search for the step's paths with the learned potential PET-MAD and D3(BJ) (137 atoms): 5,205 s on 16 vCPUs (AMD EPYC).", "searches for saddles and their ends with a learned potential, and not DFT, 3 runs (137 atoms): 40 to 321 s each on one shared H100.", "turning groups about their bonds, with no energies: 3 s on 4 vCPUs (AMD EPYC).", "r²SCAN+rVV10 search for saddles and their ends in our DFT code, with the learned potential PET-MAD choosing the steps (137 atoms): 2,699 s on 16 vCPUs (AMD EPYC 9755).", "rev-vdW-DF2 single point in our DFT code, with a search for lower electronic states, 2 runs (124 to 131 atoms): 38 to 71 s each on 16 vCPUs (AMD EPYC, Intel Xeon).", "RPBE single point in our DFT code, with a search for lower electronic states, 2 runs (124 to 131 atoms): 29 to 60 s each on 16 vCPUs (AMD EPYC, AMD EPYC 9755).", "HSE06-D3(BJ) single point in our DFT code, with a search for lower electronic states (124 atoms): 281 s on 16 vCPUs (Intel Xeon).", "ωB97M-V single point in our DFT code, with a search for lower electronic states (124 atoms): 1,260 s on 16 vCPUs (Intel Xeon).", "rev-vdW-DF2 single point of a molecule in our DFT code, with a search for lower electronic states, 3 runs (3 to 10 atoms): 9 to 15 s each on 8 vCPUs (AMD EPYC).", "RPBE single point of a molecule in our DFT code, with a search for lower electronic states, 3 runs (3 to 10 atoms): 6 to 8 s each on 8 vCPUs (AMD EPYC, Intel Xeon).", "HSE06-D3(BJ) single point of a molecule in our DFT code, with a search for lower electronic states, 3 runs (3 to 10 atoms): 12 to 17 s each on 8 vCPUs (AMD EPYC, Intel Xeon).", "ωB97M-V single point of a molecule in our DFT code, with a search for lower electronic states, 3 runs (3 to 10 atoms): 34 to 56 s each on 8 vCPUs (AMD EPYC, Intel Xeon).", "HSE06-D3(BJ) single point in our DFT code, with a search for lower electronic states (131 atoms): 17 s on one H200.", "ωB97M-V single point in our DFT code, with a search for lower electronic states (131 atoms): 30 s on one H200.", "rev-vdW-DF2 single points on 4 structures in our DFT code, with a search for lower electronic states (137 atoms): 337 s on 16 vCPUs (Intel Xeon).", "RPBE single points on 4 structures in our DFT code, with a search for lower electronic states (137 atoms): 138 s on 16 vCPUs (AMD EPYC).", "HSE06-D3(BJ) single points on 4 structures in our DFT code, with a search for lower electronic states (137 atoms): 921 s on 16 vCPUs (AMD EPYC).", "ωB97M-V single points on 4 structures in our DFT code, with a search for lower electronic states (137 atoms): 2,712 s on 16 vCPUs (AMD EPYC).", "r²SCAN+rVV10 force constants by finite differences in our DFT code, 5 runs (124 to 137 atoms): 753 to 2,110 s each on 16 vCPUs (AMD EPYC, Intel Xeon).", "r²SCAN+rVV10 force constants by finite differences in our DFT code, 3 runs (3 to 10 atoms): 32 to 151 s each on 8 vCPUs (AMD EPYC).", "single points of a molecule or a capped cluster in HSE06-D3(BJ), ωB97M-V, r²SCAN+rVV10, in a triple-zeta basis, in our DFT code, 8 runs (3 to 22 atoms): 4 to 12 s each on 8 vCPUs (AMD EPYC).", "CCSD(T) of a molecule or a capped cluster in a triple-zeta basis, with MP2 in a quadruple-zeta one, in our DFT code, 4 runs (16 to 22 atoms): 45 to 115 s each on 16 vCPUs (AMD EPYC, Intel Xeon).", "CCSD(T) of a molecule or a capped cluster in a triple-zeta basis, with MP2 in a quadruple-zeta one, in our DFT code, 4 runs (3 to 10 atoms): 3 to 12 s each on 8 vCPUs (AMD EPYC)."]}